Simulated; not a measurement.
{"subject": "A step of wet etching: the Cd–S bond of Cd(OH)(H₂O)₂–SH, attacked in water by water, with 3 further water molecules", "context": "The cluster is a free molecule that stands for one site of CdS, with no lattice to hold it. A metal starts with at most four neighbours here, fewer than it has in many solids, and so may react far more easily than its film. Its levels include its uptake of water, which is taken to be fast, so they aren't like for like with a nonmetal's. It can take up only the case's own few waters, which it shares with any second metal, so it may still have too few. The etchant is met in rinses and every aqueous bath. Clusters and etchants are crossed systematically, so this needn't be a workable etch, and one step's rate isn't a film's etch rate.", "cluster_smiles": "[OH][Cd:1](<-[OH2])(<-[OH2])[SH:2]", "etchant_smiles": "[OH2:3]", "numbered_atoms": "1 is the centre, 2 leaves it, and 3 or an atom like it attacks. Protons on N, O, S and halogens are free to move, so the names are of the starting forms.", "total_charge": 0, "method": {"search": "A learned potential (OrbMol-v2), with a correction for the solvent that we fitted to DFT, searched at random for the complexes, intermediates and saddles, with protons passing directly or by way of the other molecules. It kept only paths on which the named etchant breaks the named bond, though a water may bind the centre too, and which leave the cluster's other bonds whole. So an attack by another of the molecules, on another bond or on a capping group may be faster. Most of that search ran on a quicker network that we taught to copy the potential, which then refined the lowest. A second search tried more of the waters on each metal, and other ways of sharing them and their protons, at the minima and saddles of the likelier paths, and a third did so again at those that then seemed to decide the barrier. DFT converged those that seemed clearly lower, and ωB97M-V chose among them. B3LYP-D4 binds each of a metal's ligands about 10 kJ/mol more weakly than ωB97M-V. That, and its liking for H₃O⁺, were then allowed for in choosing those forms, the paths and the side wells. All structures are closed shells, so no path by way of radicals, or of the solid's own electrons and holes, was searched.", "structures_and_vibrations": "B3LYP-D4 in PySCF, in a C-PCM continuum of water with SMD's radii (but at least 2 Å for metals), then converged the lowest candidates, followed each saddle downhill to both its ends by relaxations in short steps, and gave the vibrations, by differences of its forces. Its basis is def2-SVP on H to F, and def2-TZVP on heavier atoms without the main groups' f functions, with diffuse functions on N, chalcogens and halogens. Every structure, vibration and energy here is from DFT or beyond. ", "energies": "Final energies are single points by PySCF, in the def2-TZVPD basis with density fitting, in SMD's continuum of water at 25 °C, with SMD18's radii for Br and I and at least 2 Å for each metal. Elements past Kr have def2's scalar-relativistic core potentials, and there is no other relativity, no spin–orbit coupling and no counterpoise correction. The second continuum is C-PCM, with 1.2 times the van der Waals radii (1.32 Å for H, and at least 2.4 Å for metals) and no surface tensions. The values in a vacuum are on the same structures. There most ions with two or more negative charges don't bind their last electrons, which only the basis holds in. CCSD(T) is a composite estimate of its basis limit in a vacuum, with ωB97M-V's solvation energy added: Hartree–Fock in quadruple zeta, MP2's correlation extrapolated from triple and quadruple zeta (both by PySCF), and Psi4's DLPNO-CCSD(T) less its local MP2 in triple zeta, with its normal cut-offs, but for a tight one on pairs and looser ones on triples. The bases are jun-cc-pV(n+d)Z for H, B to F and Al to Cl, cc-pwCVnZ for the d block, and aug-cc-pwCVnZ less its highest diffuse shell for the heavier p block, with core potentials from Cu on. The d block's outer cores and the heavier p block's d shells are correlated, and other cores are frozen. On 14 small reactions of ours, the local approximation was 0.014 eV (0.6% of their mean size) from canonical CCSD(T) on average, and at most 0.04 eV (3%), and bound every complex a little too weakly.", "charges_and_bond_orders": "Charges, Wiberg's bond orders (both in intrinsic atomic orbitals) and frontier levels are ωB97M-V's in SMD. Atoms are numbered by their lines in that point's own structure, and angles are in degrees.", "free_energies": "A free energy adds to each method's energy the zero-point and thermal terms of a rigid rotor and harmonic oscillator, with Grimme's free-rotor entropy for soft modes, at 1 mol/L. Each state is the lowest arrangement that was found for it, with no symmetry number or entropy of conformers, so values are for one bond. Changes of conformer and of hydrogen bonds, the moves of protons away from an intermediate's centre or within the reactants' and products' complexes, and a metal's uptake of water are all taken to be fast.", "barriers_and_rates": "The barrier is the largest rise in free energy along the path, from the separate reactants, their complex, or any intermediate that is reached before that rise's top. B3LYP-D4, with estimated thermal terms, judges which minima off the path are so reached. But where such a minimum seemed deep enough to raise the barrier, and its way in lay within about 30 kJ/mol of that top, ωB97M-V at 25 °C settles it for all methods. Every method's barrier is along the path that is lowest by ωB97M-V, which needn't be its own lowest. Rates are Eyring's, with no tunnelling or recrossing. The continuum is that of pure water at 25 °C at every temperature, which is a rough stand-in for a hot or concentrated bath, and its own entropy is counted in the energy. Bringing molecules together costs a gas's entropy here, so a barrier from the separate reactants probably grows too fast with temperature, by roughly 15 kJ/mol in 100 K, and these rates give no reliable activation energy."}, "known_errors": "These calculations missed their check against measurements, in every method. On 31 measured rates of molecules in water, ωB97M-V's barriers are 13 kJ/mol (17%) off on average, which is over a hundredfold in rate. It orders 49 of 53 clearly different pairs of molecules' rates rightly, but its differences are about as far off as the measured ones are large. Against 19 etch rates of Si, Ge and their compounds, each taken as one site's barrier, it's 27 kJ/mol (30%) off, and orders only 16 of 21 clear pairs rightly, so it doesn't predict selectivities. Its 22 activation energies are 30 kJ/mol (51%) too low on average. No molecule tested an oxidation, fluoride's attack on Si, or any bond of Si or Ge but Si–O, and nothing tested HfO₂, ZrO₂, a low-k film or any III–V compound but AlN. For metals, ωB97M-V's barriers are 15 kJ/mol (29%) too low on average for eight exchanges on dissolved Al and Ga. Against nine etch rates of metals' oxides they are 44 (54%) too low, and order only 8 of 14 clear pairs rightly. In our own tests, three new searches in place of the one, with an earlier and less thorough way of following them up, moved 102 barriers by 4 kJ/mol (6%) on average, 13 of them by over 10, and by at most 26. Converging and vibrating the structures again in a triple-zeta basis on every atom moved 21 smaller cases' barriers by 1.2 kJ/mol (1.4%) on average, and by at most 4. The forces leave out the grid's response. Adding it, on a finer grid, moved 34 structures' free energies by 0.3 kJ/mol on average (0.4% of a typical barrier), and by at most 3.", "separate_reactants": {"about": "The zero of every level is the cluster alone at 1 mol/L, and the etchant together with its waters at 13.8 mol/L, which is pure water's 55.3 shared among such clusters, each in the continuum. Its metal has taken up no more water there, so the other levels include any that it then binds.", "cluster": {"centre": "Cd2", "centre's_charge": 1.44, "centre's_neighbours": [{"atoms": "Cd2–S5", "group": "SH, which leaves", "length_ang": 2.434, "bond_order": 0.43, "charge": -0.8, "hydrogen_bonds_accepted": 0}, {"atoms": "Cd2–O1", "group": "OH", "length_ang": 2.106, "bond_order": 0.26, "charge": -1.19, "hydrogen_bonds_accepted": 0, "angle_from_the_leaving_atom": 153}, {"atoms": "Cd2–O3", "group": "OH₂", "length_ang": 2.428, "bond_order": 0.06, "charge": -0.82, "hydrogen_bonds_accepted": 0, "angle_from_the_leaving_atom": 102}, {"atoms": "Cd2–O4", "group": "OH₂", "length_ang": 2.427, "bond_order": 0.06, "charge": -0.82, "hydrogen_bonds_accepted": 0, "angle_from_the_leaving_atom": 107}], "highest_filled_eV": -8.854, "lowest_empty_eV": 0.492, "imaginary_modes_counted_as_real_per_cm": ["48i", "17i"]}, "etchant_with_its_waters": {"molecules": "4 H₂O", "highest_filled_eV": -11.552}}, "mechanism": "hydrolysis, in which the metal's uptake of water isn't counted as a step of its own", "lowest_path_found": [{"point": "the reactants' complex", "molecules": "CdH₆SO₃ + 4 H₂O", "free_energy_at_25_C_kJ_per_mol": {"ωB97M-V": -4.8, "PBE0-D3(BJ)": -12.1, "r²SCAN-D4": -15.4, "LC-ωPBE-D3(BJ)": -1.8, "ωB97M-V in C-PCM": -20.0}, "energy_without_thermal_terms_by_ωB97M-V_kJ_per_mol": -77.5, "centre": "Cd2", "centre's_charge": 1.45, "centre's_neighbours": [{"atoms": "Cd2–S5", "group": "SH, which leaves", "length_ang": 2.442, "bond_order": 0.44, "charge": -0.8, "hydrogen_bonds_accepted": 0}, {"atoms": "Cd2–O1", "group": "OH₂", "length_ang": 2.37, "bond_order": 0.08, "charge": -0.85, "hydrogen_bonds_accepted": 0, "angle_from_the_leaving_atom": 113}, {"atoms": "Cd2–O4", "group": "OH₂", "length_ang": 2.375, "bond_order": 0.08, "charge": -0.85, "hydrogen_bonds_accepted": 0, "angle_from_the_leaving_atom": 112}, {"atoms": "Cd2–O7", "group": "OH", "length_ang": 2.167, "bond_order": 0.2, "charge": -1.02, "hydrogen_bonds_accepted": 2, "angle_from_the_leaving_atom": 141}]}, {"point": "saddle 1", "what": "Between the two ends of its descents, Cd2–S5 breaks.", "unstable_mode_per_cm": "59i", "that_mode_mostly_changes": ["Cd2–S5"], "free_energy_at_25_C_kJ_per_mol": {"ωB97M-V": 58.6, "PBE0-D3(BJ)": 57.2, "r²SCAN-D4": 46.9, "LC-ωPBE-D3(BJ)": 60.9, "ωB97M-V in C-PCM": 46.5}, "energy_without_thermal_terms_by_ωB97M-V_kJ_per_mol": -5.7, "centre": "Cd2", "centre's_charge": 1.56, "centre's_neighbours": [{"atoms": "Cd2–S5", "group": "SH, which leaves", "length_ang": 3.503, "bond_order": 0.04, "charge": -0.81, "hydrogen_bonds_accepted": 2}, {"atoms": "Cd2–O1", "group": "OH₂", "length_ang": 2.374, "bond_order": 0.1, "charge": -0.83, "hydrogen_bonds_accepted": 0, "angle_from_the_leaving_atom": 86}, {"atoms": "Cd2–O3", "group": "OH", "length_ang": 2.18, "bond_order": 0.21, "charge": -1.02, "hydrogen_bonds_accepted": 2, "angle_from_the_leaving_atom": 173}, {"atoms": "Cd2–O4", "group": "OH₂", "length_ang": 2.336, "bond_order": 0.11, "charge": -0.83, "hydrogen_bonds_accepted": 0, "angle_from_the_leaving_atom": 60}, {"atoms": "Cd2–O8", "group": "OH₂", "length_ang": 2.375, "bond_order": 0.1, "charge": -0.83, "hydrogen_bonds_accepted": 0, "angle_from_the_leaving_atom": 87}, {"atoms": "Cd2–O9", "group": "OH₂", "length_ang": 2.303, "bond_order": 0.12, "charge": -0.83, "hydrogen_bonds_accepted": 0, "angle_from_the_leaving_atom": 60}]}, {"point": "the products' complex", "molecules": "CdH₉O₅⁺ + HS⁻ + 2 H₂O", "free_energy_at_25_C_kJ_per_mol": {"ωB97M-V": 57.2, "PBE0-D3(BJ)": 54.7, "r²SCAN-D4": 46.2, "LC-ωPBE-D3(BJ)": 58.4, "ωB97M-V in C-PCM": 46.5}, "energy_without_thermal_terms_by_ωB97M-V_kJ_per_mol": -5.6, "centre": "Cd2", "centre's_charge": 1.58, "centre's_neighbours": [{"atoms": "Cd2–S5", "group": "SH, which leaves", "length_ang": 4.288, "bond_order": 0, "charge": -0.81, "hydrogen_bonds_accepted": 2}, {"atoms": "Cd2–O1", "group": "OH₂", "length_ang": 2.337, "bond_order": 0.1, "charge": -0.83, "hydrogen_bonds_accepted": 0}, {"atoms": "Cd2–O3", "group": "OH", "length_ang": 2.174, "bond_order": 0.21, "charge": -1.02, "hydrogen_bonds_accepted": 2}, {"atoms": "Cd2–O4", "group": "OH₂", "length_ang": 2.37, "bond_order": 0.1, "charge": -0.83, "hydrogen_bonds_accepted": 0}, {"atoms": "Cd2–O8", "group": "OH₂", "length_ang": 2.349, "bond_order": 0.11, "charge": -0.83, "hydrogen_bonds_accepted": 0}, {"atoms": "Cd2–O9", "group": "OH₂", "length_ang": 2.275, "bond_order": 0.14, "charge": -0.83, "hydrogen_bonds_accepted": 0}]}], "barrier": {"at_25_C_kJ_per_mol": {"ωB97M-V": 63.4, "PBE0-D3(BJ)": 69.3, "r²SCAN-D4": 62.2, "LC-ωPBE-D3(BJ)": 62.8, "ωB97M-V in C-PCM": 66.6}, "range_over_the_methods_kJ_per_mol": 7.1, "that_range_as_percent_of_ωB97M-V's_barrier": 11, "by_ωB97M-V_it_runs": "from the reactants' complex to saddle 1", "its_parts_by_ωB97M-V_kJ_per_mol": {"energy_in_a_vacuum": 110.8, "the_continuum": -39.0, "zero_point_energy": -7.1, "thermal_enthalpy": 0.0, "minus_T_times_entropy": -1.3}, "the_same_rise_by_the_structures'_B3LYP-D4_kJ_per_mol": 72.2}, "rates": [{"celsius": 25, "barrier_by_ωB97M-V_kJ_per_mol": 63.4, "log10_of_the_rate_per_second_in_pure_water": {"ωB97M-V": 1.7, "PBE0-D3(BJ)": 0.7, "r²SCAN-D4": 1.9, "LC-ωPBE-D3(BJ)": 1.8, "ωB97M-V in C-PCM": 1.1}}, {"celsius": 80, "barrier_by_ωB97M-V_kJ_per_mol": 69.4, "log10_of_the_rate_per_second_in_pure_water": {"ωB97M-V": 2.6, "PBE0-D3(BJ)": 2.7, "r²SCAN-D4": 3.7, "LC-ωPBE-D3(BJ)": 2.3, "ωB97M-V in C-PCM": 3.1}}, {"celsius": 160, "barrier_by_ωB97M-V_kJ_per_mol": 85.0, "log10_of_the_rate_per_second_in_pure_water": {"ωB97M-V": 2.7, "PBE0-D3(BJ)": 2.9, "r²SCAN-D4": 4.1, "LC-ωPBE-D3(BJ)": 2.4, "ωB97M-V in C-PCM": 4.2}}], "net_reaction": {"about": "That bond's reaction with the neutral reagent, between separate molecules in the continuum with no explicit water, each at 1 mol/L but for water, which is pure. Against eight measured equilibria, ωB97M-V's net reactions are 28 kJ/mol (109%) too favourable for the four in which HF replaces a borate's OH, and 6 (47%) off on average for the rest.", "smiles": "O + [OH][Cd](<-[OH2])(<-[OH2])[SH] >> S + [OH][Cd]([OH])(<-[OH2])<-[OH2]", "free_energy_at_25_C_kJ_per_mol": {"ωB97M-V": 68.5, "PBE0-D3(BJ)": 75.3, "r²SCAN-D4": 68.2, "LC-ωPBE-D3(BJ)": 67.4, "CCSD(T)": 67.7, "ωB97M-V in C-PCM": 73.2}, "energy_without_thermal_terms_by_ωB97M-V_kJ_per_mol": 89.6}, "starts_in_the_search": 11128, "series": ["Cd(OH)(H₂O)₂ bound to a chalcogen, in which what changes is the group that leaves", "Cd(OH)(H₂O)₂–SH with each etchant"], "structures_ang": {"the separate cluster": ["O -1.230 -1.822 -0.139", "Cd -0.392 0.016 0.456", "O -0.265 1.089 -1.719", "O 1.861 -0.698 -0.098", "S -0.197 1.925 1.953", "H -2.019 -1.991 0.397", "H -0.270 0.427 -2.430", "H -1.048 1.638 -1.887", "H 1.962 -1.656 0.026", "H 2.520 -0.301 0.495", "H -0.922 1.372 2.946"], "the reactants' complex": ["O 0.042 2.117 -0.323", "Cd -1.086 0.935 1.394", "O -0.912 0.328 -2.176", "O 0.924 -0.219 1.916", "S -1.821 2.387 3.214", "O 2.460 0.816 -0.123", "O -1.834 -0.617 0.079", "O 0.099 -2.350 0.390", "O 1.443 -1.115 -1.732", "H 0.658 -0.623 -2.060", "H -1.407 -0.077 -1.395", "H -1.540 0.391 -2.910", "H 1.609 0.172 1.325", "H 0.752 -1.108 1.524", "H -3.083 1.913 3.234", "H 2.227 0.102 -0.776", "H 3.392 1.037 -0.264", "H -2.768 -0.810 0.244", "H -0.161 -3.260 0.594", "H -0.750 -1.818 0.271", "H 0.983 1.831 -0.261", "H 1.064 -1.694 -1.032", "H -0.291 1.662 -1.133"], "saddle 1": ["O 1.342 -1.522 -1.190", "Cd 0.316 0.142 0.155", "O -0.641 1.135 -1.533", "O -0.994 -1.574 1.046", "S 1.501 -1.714 2.880", "O -2.548 2.258 -0.079", "O -0.393 -0.931 -3.171", "O -0.684 1.584 1.756", "O 2.359 0.652 1.090", "H 0.782 -1.481 -2.011", "H 1.203 -2.407 -0.817", "H -0.054 1.839 -1.845", "H -0.343 -1.792 1.778", "H -1.783 -1.225 1.493", "H 2.085 -2.679 2.140", "H -1.876 1.889 -0.733", "H -2.628 3.200 -0.292", "H -0.020 -0.650 -4.020", "H -0.539 -0.083 -2.645", "H -1.467 1.921 1.244", "H -1.049 1.087 2.504", "H 3.094 0.444 0.490", "H 2.336 -0.095 1.762"], "the products' complex": ["O 0.212 -1.665 -1.267", "Cd 0.118 0.038 0.331", "O -1.114 1.429 -0.799", "O 2.102 0.960 -0.580", "S 0.066 -2.694 3.635", "O 0.768 3.093 -1.548", "O -1.564 -0.292 -2.757", "O -1.573 -1.062 1.535", "O 1.324 -0.232 2.241", "H -0.436 -1.319 -1.941", "H -0.168 -2.494 -0.936", "H -1.876 1.732 -0.283", "H 1.783 1.811 -0.984", "H 2.733 1.214 0.111", "H -0.397 -2.035 4.716", "H 0.740 3.182 -2.513", "H -0.045 2.548 -1.302", "H -1.224 0.080 -3.584", "H -1.476 0.442 -2.073", "H -2.097 -1.646 0.964", "H -1.147 -1.662 2.221", "H 2.266 -0.383 2.061", "H 1.004 -1.043 2.754"]}, "run_times": ["search by a learned potential (OrbMol-v2) plus a model of solvation, 7 runs (11 to 23 atoms): 85 to 920 s each on 16 vCPUs (AMD EPYC).", "convergence of saddles, with the descents to their ends, by B3LYP-D4 in C-PCM water, in PySCF (23 atoms): 500 s on 8 vCPUs (Intel Xeon).", "relaxation of the lowest candidates by B3LYP-D4 in C-PCM water, in PySCF, 2 runs (23 atoms): 290 to 482 s each on 8 vCPUs (AMD EPYC).", "vibrations by B3LYP-D4 in C-PCM water, in PySCF, 3 runs (23 atoms): 536 to 576 s each on 16 vCPUs (AMD EPYC).", "def2-TZVPD single points in PySCF, in four functionals in SMD water, and in ωB97M-V also in C-PCM and a vacuum, 8 runs (3 to 23 atoms): 17 to 769 s each on 4 vCPUs (AMD EPYC, Intel Xeon).", "relaxation of the lowest candidates by B3LYP-D4 in C-PCM water, in PySCF, 5 runs (3 to 12 atoms): 16 to 227 s each on 4 vCPUs (AMD EPYC, Intel Xeon).", "vibrations by B3LYP-D4 in C-PCM water, in PySCF, 5 runs (3 to 12 atoms): 7 to 235 s each on 4 vCPUs (AMD EPYC, Intel Xeon).", "search by a learned potential (OrbMol-v2) plus a model of solvation, 2 runs (3 atoms): 10 to 12 s each on 4 vCPUs (AMD EPYC)."]}